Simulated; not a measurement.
{"formula": "CaMg(CO3)2", "space_group": "R-3", "property": "the elastic constants, and the bulk, shear and Young's moduli", "method": {"name": "small strains, starting from the crystal as relaxed in r²SCAN", "program": "our DFT code", "run_in": "r²SCAN", "as_run": ["Our DFT code strained the relaxed crystal, in r²SCAN."], "by_quantity": ["bulk modulus: r²SCAN, Hill's mean"], "in_general": "The cell is strained slightly along each independent direction, its atoms are relaxed, and the elastic constants are read from the stresses, in the ground state's own method and magnetic order. The moduli are Hill's means for a dense polycrystal at 0 K. They say how a perfect crystal gives at first, and nothing of when it yields or breaks. Our DFT code, VASP or ABINIT gives the forces and stresses, and our own scripts fit the constants to them. Outside our DFT code they also relax the atoms, and they correct VASP's stress for its cutoff."}, "notes": ["Our DFT code strained the relaxed crystal, in r²SCAN."], "structure": {"cell": {"a": 4.81, "c": 15.938}, "sites": [["Ca", "3a", 0, 0, 0], ["Mg", "3b", 0, 0, 0.5], ["C", "6c", 0, 0, 0.2427], ["O", "18f", 0.0344, 0.2827, 0.2437]], "relaxed_in": "r²SCAN", "starting_structure": "a measured one from the Crystallography Open Database"}, "values": {"bulk_modulus_in_GPa": 99, "shear_modulus_in_GPa": 48, "Young's_modulus_in_GPa": 123}, "notes_on_the_results": {"notes": ["Elastic constants in GPa (atoms relaxed under strains of about 1%, x along a and y in the plane of a and b): C₁₁ = 212, C₁₂ = 71.9, C₁₃ = 62.3, C₃₃ = 116, C₄₄ = 42.3, C₁₄ = 20.8, C₁₅ = −13.9.", "A polycrystal, by Hill's mean: bulk modulus 99.2 GPa, shear modulus 47.7 GPa, Young's modulus 123 GPa, Poisson's ratio 0.29."]}, "run_times": {"this_calculation": ["Our DFT code, r²SCAN relaxation in a fixed cell for the elastic constants, 5 runs (10 atoms, 196 k-points): from 14 s (1 step) to 49 s (6 steps) on 16 vCPUs (Intel Xeon), summing to 2.3 min."]}}